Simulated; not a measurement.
{"material": "amorphous SiO₂/largely crystalline HfO₂ with an oxide layer of 75% Sm and 25% P", "family": "dipole layers between amorphous silica and largely crystalline hafnia", "design": {"dopant": "Sm", "codopant": "P", "share": 25}, "added_cations_1e14_per_cm2": {"P": 1.81, "Sm": 5.44}, "method": "Learned potentials made this structure. NEP89 quenched the two films, and PET-MAD relaxed them, and then, with every mass set to 25 u, melted the middle of the stack at 5000 K, held it at 3200 K for 4.5 ps, cooled it to 1400 K in 9 ps and then to 100 K, and relaxed it. r²SCAN in our DFT code at 500 eV (PAW, Γ point, dipole correction) then relaxed it for up to 12 steps, towards 0.12 eV/Å. Atoms tagged 0 stayed where the potentials put them, and those tagged 2 moved as one body. The undoped stacks' and crystalline oxides' values were calculated beforehand in our DFT code, with the same PAW files. A threshold shift is the vacuum step of a blank, which is the same stack with a layer of HfO₂, less this stack's. The learned potential is poor for open 4f shells, so it melted Y in place of Sm, and only the DFT relaxation tells the two apart. There Sm is trivalent, with its 4f electrons held in the core, so their levels are left out of the gap. In trials with P alone, no chain of bonds joined the silica to the hafnia in 3 of 16 cells. The shift of such a cell is that of two separate faces with the oxide between them, and not of a bonded gate stack.", "check_against_measurements": "This method missed its check: for six elements, differences between mean shifts were 0.32 V off, where 0.25 was allowed and predicting no change gives 0.44. That supports a large change's direction, and not its size. The other quantities are unchecked. No measured shift was compared for P. No measured shift was compared for Sm.", "limits": "There is no silicon channel, gate metal or fixed charge, and the layer was put at the interface by hand. The potentials have no explicit long-range electrostatics. PET-MAD's energies favour large dipoles more than r²SCAN's do, so it probably exaggerates differences between layers. The slab's free faces can set its gap. The melt's height is fixed by an assumed volume for each oxide, which the added thickness mostly repeats.", "note": "This is one small glass. Its step scatters from glass to glass by 0.6 to 1.2 V, depending on the layer, so only the mean of many is a prediction. A state's shares are as our DFT code divides it among the atoms, and another division would give other shares.", "caution": "Some of these results are doubtful; see the notes after them.", "zero_of_the_shifts": "The blank only adds HfO₂ to HfO₂, which should shift nothing, yet its vacuum step lies 0.26 ± 0.05 V from that of the stack with no layer, for an unknown cause. So the zero of these shifts is unsure by about that much, and those from the blank were mostly more negative than the measured ones.", "threshold_shift_of_all_cells_V": {"mean": -0.531, "standard_error": 0.08, "cells": 126, "mean_from_the_stack_with_no_layer": -0.278}, "r2SCAN": {"vacuum_step_hafnia_less_silica_eV": -2.54, "slab_gap_eV": 3.488, "highest_filled_state_shares": {"O": 0.95, "Si": 0.04, "Hf": 0.0, "P": 0.0, "Sm": 0.01}, "lowest_empty_state_shares": {"O": 0.42, "Si": 0.0, "Hf": 0.55, "P": 0.0, "Sm": 0.03}, "threshold_shift_V": 1.078, "largest_force_left_eV_per_angstrom": 0.217, "dopants": {"P": {"effective_coordination_number": 3.94, "oxygen_bond_angstrom": 1.539, "share_of_its_oxygens_on_Si": 0.0, "share_of_its_oxygens_on_Hf": 0.5}, "Sm": {"effective_coordination_number": 5.91, "oxygen_bond_angstrom": 2.383, "share_of_its_oxygens_on_Si": 0.29, "share_of_its_oxygens_on_Hf": 0.61}}, "Si_O_Si_bridges": 43, "oxygens_on_one_Si": 10, "O_O_bonds": 0}, "structure_from_the_learned_potentials": {"cell_angstrom": [10.5, 10.5, 29.0], "elements": "O Si O O O O O O O O O O O Si Si Si O O Si Si O O O O Si Si O Si Si O Si O Si O O O O Si O Si Si O O O Si O O O O O Si O O O O O O O Si O Si O Si O O Si Si Si Si O O O Hf O O Hf Hf O O O O O O O O O O O O Hf O O O Hf O Hf O O O O O O Hf O Hf O O Hf Hf Hf O O Hf O O O Hf Hf O O O O Hf O Hf Hf O Hf O Hf O Hf O O Hf Hf O O O Hf O O O Hf O P O Sm O Sm Sm O Sm O P O O O O O Sm O O O Sm O", "tags": "0110011100010000110011011111000110010011100000101001011000011110001100111112112222211121222111121121222111221121222211221121212211222112221112121111111111111111111111", "positions_angstrom": [[9.02, 7.674, 5.907], [8.711, 7.362, 12.066], [3.299, 7.463, 10.494], [6.569, 7.898, 8.517], [5.704, 0.952, 7.559], [3.51, 0.237, 12.402], [5.87, 4.705, 14.672], [2.558, 1.349, 10.024], [7.184, 9.766, 5.969], [5.627, 4.313, 5.341], [6.888, 3.154, 7.226], [1.262, 4.663, 11.686], [9.786, 10.264, 5.867], [10.114, 6.482, 6.245], [3.222, 9.884, 6.187], [6.782, 3.162, 5.598], [1.841, 7.158, 13.507], [3.444, 6.074, 15.304], [4.653, 4.762, 6.607], [9.652, 3.538, 5.882], [5.585, 6.204, 10.227], [9.831, 8.373, 12.835], [3.261, 10.345, 7.739], [5.831, 2.793, 9.582], [4.702, 7.179, 11.224], [2.01, 7.785, 9.609], [1.76, 9.384, 9.517], [0.484, 7.979, 14.022], [9.175, 4.836, 8.504], [6.327, 1.685, 5.107], [5.993, 0.391, 6.035], [7.447, 10.146, 10.03], [3.022, 1.535, 11.633], [0.166, 2.249, 5.74], [3.303, 5.57, 6.182], [9.544, 5.941, 11.974], [5.41, 5.811, 7.573], [2.508, 6.942, 6.599], [4.189, 2.69, 11.606], [5.767, 2.744, 11.205], [7.796, 8.767, 9.273], [2.224, 7.022, 8.192], [3.272, 8.268, 6.107], [9.987, 6.098, 7.837], [8.67, 9.215, 6.398], [1.891, 0.118, 5.566], [8.424, 7.864, 10.525], [4.352, 3.371, 7.443], [6.391, 1.301, 11.617], [10.084, 5.055, 5.435], [0.534, 0.724, 6.269], [9.981, 4.538, 9.856], [1.067, 7.062, 5.888], [1.815, 2.249, 12.559], [4.28, 6.453, 12.667], [8.748, 9.251, 8.019], [8.274, 3.358, 5.026], [9.363, 3.619, 7.465], [5.638, 2.512, 8.032], [2.914, 4.458, 13.58], [7.69, 0.323, 11.487], [5.424, 8.521, 11.629], [0.19, 5.556, 10.893], [4.597, 10.316, 5.467], [0.81, 0.624, 7.899], [6.348, 6.304, 8.773], [1.518, 3.781, 13.005], [3.118, 6.132, 13.721], [2.168, 0.381, 8.789], [7.698, 5.417, 8.768], [7.474, 9.89, 12.844], [0.789, 6.937, 10.316], [1.479, 0.074, 19.895], [0.227, 6.083, 20.073], [0.236, 8.819, 20.398], [1.935, 0.727, 23.542], [10.336, 5.172, 15.768], [3.316, 1.845, 16.424], [3.684, 7.126, 23.973], [3.684, 9.933, 23.914], [7.183, 9.935, 23.922], [7.186, 1.876, 23.972], [3.685, 4.684, 23.919], [5.359, 1.572, 18.554], [7.129, 0.22, 19.778], [2.81, 6.43, 19.198], [8.925, 4.73, 21.966], [1.412, 9.393, 18.276], [8.934, 7.452, 22.158], [8.934, 0.73, 23.544], [5.433, 9.978, 21.96], [3.372, 9.146, 16.633], [1.193, 6.392, 17.052], [5.12, 10.366, 19.847], [10.098, 0.775, 19.679], [1.935, 5.978, 23.546], [2.106, 4.091, 17.963], [7.488, 6.817, 12.963], [8.924, 9.979, 21.96], [10.196, 6.972, 14.978], [7.183, 4.686, 23.927], [5.434, 4.73, 21.965], [5.436, 0.728, 23.545], [7.911, 2.587, 14.039], [7.347, 4.865, 13.528], [4.123, 8.62, 20.278], [3.685, 1.874, 23.972], [0.186, 3.314, 22.446], [0.84, 7.505, 18.696], [1.754, 4.649, 19.899], [1.932, 4.726, 21.963], [7.172, 5.495, 19.227], [3.687, 8.564, 22.443], [1.936, 2.199, 22.154], [5.435, 7.451, 22.16], [1.932, 9.974, 21.959], [3.209, 5.774, 17.253], [7.108, 0.851, 17.66], [0.183, 9.934, 23.911], [0.186, 7.126, 23.972], [0.292, 3.352, 20.234], [3.482, 3.587, 20.241], [0.185, 8.563, 22.442], [0.507, 4.001, 14.253], [7.185, 3.319, 22.449], [8.84, 9.645, 19.597], [7.186, 7.128, 23.974], [3.686, 3.315, 22.446], [10.473, 1.574, 16.47], [10.238, 2.433, 18.238], [0.187, 1.875, 23.971], [8.934, 5.98, 23.549], [5.437, 2.202, 22.16], [7.301, 8.009, 20.357], [8.686, 6.397, 20.113], [5.436, 5.979, 23.55], [8.935, 2.203, 22.158], [0.184, 4.684, 23.917], [3.418, 0.83, 20.006], [3.559, 2.484, 18.4], [6.567, 3.924, 11.931], [1.935, 7.448, 22.156], [9.721, 4.358, 17.546], [7.184, 8.568, 22.446], [8.409, 4.982, 15.376], [6.916, 1.815, 14.876], [4.573, 4.243, 17.351], [5.278, 9.798, 13.285], [8.165, 2.424, 18.257], [4.332, 3.341, 15.176], [7.43, 4.31, 17.273], [9.292, 7.619, 18.656], [9.337, 0.154, 13.814], [0.702, 9.478, 14.646], [4.807, 8.695, 16.771], [1.683, 1.543, 18.459], [5.579, 9.571, 17.851], [6.498, 2.524, 16.22], [8.587, 10.068, 17.741], [5.551, 1.542, 14.224], [1.727, 0.268, 16.448], [7.585, 0.53, 15.43], [4.831, 7.258, 17.512], [9.146, 0.906, 11.828], [5.259, 6.831, 19.784], [5.506, 8.745, 15.43]]}, "structure_after_r2SCAN": {"cell_angstrom": [10.5, 10.5, 29.0], "elements": "O Si O O O O O O O O O O O Si Si Si O O Si Si O O O O Si Si O Si Si O Si O Si O O O O Si O Si Si O O O Si O O O O O Si O O O O O O O Si O Si O Si O O Si Si Si Si O O O Hf O O Hf Hf O O O O O O O O O O O O Hf O O O Hf O Hf O O O O O O Hf O Hf O O Hf Hf Hf O O Hf O O O Hf Hf O O O O Hf O Hf Hf O Hf O Hf O Hf O O Hf Hf O O O Hf O O O Hf O P O Sm O Sm Sm O Sm O P O O O O O Sm O O O Sm O", "tags": "0110011100010000110011011111000110010011100000101001011000011110001100111112112222211121222111121121222111221121222211221121212211222112221112121111111111111111111111", "positions_angstrom": [[9.02, 7.674, 5.907], [8.718, 7.575, 11.982], [3.224, 7.388, 10.513], [6.569, 7.898, 8.517], [5.704, 0.952, 7.559], [3.561, 0.126, 12.38], [6.203, 4.854, 14.693], [2.646, 1.327, 10.02], [7.184, 9.766, 5.969], [5.627, 4.313, 5.341], [6.888, 3.154, 7.226], [1.078, 4.629, 11.637], [9.786, 10.264, 5.867], [10.114, 6.482, 6.245], [3.222, 9.884, 6.187], [6.782, 3.162, 5.598], [1.929, 7.208, 13.232], [3.574, 5.958, 14.952], [4.653, 4.762, 6.607], [9.652, 3.538, 5.882], [5.564, 6.197, 10.204], [9.962, 8.452, 12.633], [3.261, 10.345, 7.739], [5.808, 2.933, 9.55], [4.743, 7.352, 11.014], [1.958, 7.776, 9.6], [1.758, 9.381, 9.525], [0.61, 8.051, 13.78], [9.175, 4.836, 8.504], [6.327, 1.685, 5.107], [5.993, 0.391, 6.035], [7.51, 10.267, 9.879], [3.171, 1.449, 11.607], [0.166, 2.249, 5.74], [3.303, 5.57, 6.182], [9.39, 6.021, 11.938], [5.41, 5.811, 7.573], [2.508, 6.942, 6.599], [4.372, 2.568, 11.656], [5.901, 2.829, 11.154], [7.756, 8.822, 9.227], [2.224, 7.022, 8.192], [3.272, 8.268, 6.107], [9.987, 6.098, 7.837], [8.67, 9.215, 6.398], [1.891, 0.118, 5.566], [8.441, 7.937, 10.433], [4.352, 3.371, 7.443], [6.785, 1.543, 11.447], [10.084, 5.055, 5.435], [0.534, 0.724, 6.269], [9.892, 4.525, 9.882], [1.067, 7.062, 5.888], [2.054, 2.308, 12.539], [4.524, 6.982, 12.65], [8.748, 9.251, 8.019], [8.274, 3.358, 5.026], [9.363, 3.619, 7.465], [5.638, 2.512, 8.032], [3.224, 4.722, 12.899], [7.942, 0.436, 11.288], [5.498, 8.727, 11.081], [0.066, 5.591, 10.879], [4.597, 10.316, 5.467], [0.81, 0.624, 7.899], [6.348, 6.304, 8.773], [1.797, 3.88, 12.821], [3.27, 6.307, 13.409], [2.168, 0.381, 8.789], [7.698, 5.417, 8.768], [7.689, 9.934, 12.574], [0.716, 6.942, 10.299], [1.669, 0.119, 19.44], [0.426, 6.089, 19.714], [0.422, 8.866, 19.945], [2.091, 0.73, 23.086], [10.628, 5.275, 15.538], [3.586, 1.94, 16.022], [3.84, 7.129, 23.517], [3.84, 9.936, 23.458], [7.339, 9.938, 23.466], [7.342, 1.88, 23.516], [3.841, 4.687, 23.463], [5.547, 1.573, 18.201], [7.284, 0.148, 19.337], [2.972, 6.389, 18.853], [9.081, 4.734, 21.51], [1.84, 9.366, 17.895], [9.09, 7.455, 21.702], [9.09, 0.733, 23.088], [5.589, 9.982, 21.504], [3.72, 9.054, 15.875], [1.436, 6.484, 16.726], [5.258, 10.328, 19.416], [10.26, 0.747, 19.145], [2.091, 5.981, 23.09], [2.272, 4.101, 17.518], [7.454, 7.129, 12.893], [9.08, 9.982, 21.504], [10.338, 7.089, 14.786], [7.339, 4.689, 23.471], [5.59, 4.733, 21.509], [5.592, 0.732, 23.089], [8.095, 2.448, 13.813], [7.507, 5.152, 13.32], [4.251, 8.599, 19.868], [3.84, 1.877, 23.516], [0.342, 3.318, 21.99], [1.123, 7.532, 18.393], [1.865, 4.607, 19.451], [2.088, 4.729, 21.507], [7.365, 5.443, 18.824], [3.843, 8.567, 21.987], [2.092, 2.203, 21.698], [5.591, 7.454, 21.704], [2.088, 9.978, 21.503], [3.412, 5.744, 16.904], [7.238, 0.821, 17.256], [0.338, 9.937, 23.455], [0.342, 7.129, 23.516], [0.429, 3.309, 19.806], [3.646, 3.623, 19.823], [0.341, 8.566, 21.986], [1.143, 4.107, 14.28], [7.341, 3.323, 21.993], [8.999, 9.602, 19.117], [7.342, 7.131, 23.518], [3.842, 3.318, 21.99], [10.608, 1.519, 15.943], [10.378, 2.388, 17.722], [0.342, 1.878, 23.515], [9.089, 5.983, 23.093], [5.593, 2.205, 21.704], [7.484, 7.96, 19.916], [8.878, 6.378, 19.65], [5.592, 5.982, 23.094], [9.091, 2.206, 21.702], [0.34, 4.687, 23.461], [3.589, 0.857, 19.595], [3.781, 2.518, 17.994], [6.517, 4.098, 11.932], [2.091, 7.452, 21.7], [9.934, 4.384, 17.201], [7.34, 8.572, 21.99], [8.781, 4.942, 14.875], [7.005, 1.708, 14.542], [4.807, 4.286, 17.115], [5.489, 9.546, 13.101], [8.342, 2.39, 17.722], [4.515, 3.393, 14.622], [7.48, 4.356, 16.726], [9.542, 7.6, 18.233], [9.598, 0.39, 13.71], [0.939, 9.531, 14.349], [5.087, 8.581, 16.347], [1.866, 1.575, 17.996], [5.66, 9.575, 17.432], [6.516, 2.444, 15.837], [8.732, 10.014, 17.282], [5.686, 1.449, 13.822], [2.058, 0.256, 15.98], [7.596, 0.408, 15.134], [4.97, 7.222, 17.18], [9.432, 0.949, 11.585], [5.393, 6.598, 19.459], [6.024, 8.444, 15.182]]}, "notes_on_the_results": {"known_limit": "Where our DFT code holds a lanthanide's 4f shell in the core, it uses pslibrary's PAW files with an added f projector. That projector was set by agreement with VASP, so a repeat in VASP isn't wholly independent. "}, "run_times": ["melt and quench of 2 cells with the learned potential PET-MAD, 64 runs (166 atoms): 2,978 to 6,451 s each on 4 vCPUs (AMD EPYC, Intel Xeon).", "r²SCAN relaxation in our DFT code, 128 runs (166 atoms): 169 to 1,270 s each on 16 vCPUs (AMD EPYC, Intel Xeon).", "HSE06 single point in our DFT code, 3 runs (166 atoms): 434 to 578 s each on 16 vCPUs (AMD EPYC)."]}